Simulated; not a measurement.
{"formula": "Y6PtTe2", "space_group": "P-62m", "property": "plasma frequency and Fermi velocity", "method": {"name": "r²SCAN+rVV10", "program": "The DFT code and BoltzTraP2 26.3.1", "known_error": "In our tests on 28 metals, its plasma frequencies missed the measured ones by 13% in the median and were mostly too high, most of all in the magnets Fe and FeSn, at 1.7 and 2.6 times the measured."}, "notes": ["BoltzTraP2 interpolated the bands from 90 irreducible k-points. The sums over the Fermi surface are at 300 K, without spin–orbit coupling. The plasma frequency is Drude's, unscreened. All electrons are taken to have one mean free path λ, which isn't calculated. Correlations that make electrons heavier are left out.", "These are the figures of the magnetic order that is given, and can change much with that order."], "caution": "The crystal's structure or ground state is in some doubt; see the notes after the results.", "structure": {"cell": {"a": 8.37, "c": 3.993}, "sites": [["Y", "3f", 0.3999, 0, 0], ["Y", "3g", 0.7563, 0, 0.5], ["Pt", "1a", 0, 0, 0], ["Te", "2d", "1/3", "2/3", 0.5]], "relaxed_in": "r²SCAN+rVV10", "starting_structure": "a calculated one from the Alexandria database"}, "values": {"plasma_frequency_eV": 2.21, "rms_fermi_velocity_1e5_m_per_s": 2.55, "resistivity_times_mean_free_path_1e-16_ohm_m2": 29.5, "lowest_plasma_frequency_eV": 1.38, "highest_plasma_frequency_eV": 3.3, "resistivity_times_mean_free_path_along_best_axis_1e-16_ohm_m2": 14.8, "resistivity_times_mean_free_path_along_worst_axis_1e-16_ohm_m2": 59.0, "spin_polarisation_of_current_percent": 60}, "ground_state": {"method": "r²SCAN+rVV10", "program": "dft", "energy_above_hull_meV_per_atom": 30, "magnetic_order": "ferromagnetic", "kind_of_order_is_decided_in_this_method": false}, "notes_on_the_results": {"notes": ["The plasma frequency is 1.38 eV in the ab plane and 3.30 along c, with a root mean square of 2.21.", "The resistivity times λ is 59.0 × 10⁻¹⁶ Ω m² in the ab plane and 14.8 along c, with a harmonic mean of 29.5.", "The mean plasma frequency is 1.98 eV for the majority spin and 0.99 eV for the minority spin, which add in squares. In these sums the two spins have 0.35 and 0.42 states per eV and atom, with root-mean-square velocities of 3.41 and 1.54 × 10⁵ m/s. With one relaxation time, the current's spin polarisation is 60%, in favour of the majority spin.", "The remaining notes are on the crystal's structure and ground state.", "Another structure of this formula, one built by analogy with a form of Y₆PdTe₂, in space group Pnma, lies 30 meV per atom below the crystal.", "The magnetic order is undecided, since a rougher run with opposed spins, which are slight within the atomic spheres, ended near or below parallel spins and wasn't followed up. DFT often gives a metal weak moments that the real one lacks, so this one's may not be real."]}, "run_times": {"this_property": ["r²SCAN+rVV10 single point with band energies, 3 runs (9 atoms, 468 k-points, spin-polarised): from 32 s (bands at 49 k-points) to 54 s (bands at 320 k-points) on 16 vCPUs (AMD EPYC), summing to 2.0 min.", "BoltzTraP2, band interpolation and Boltzmann transport, 2 runs (9 atoms, 14 bands): 3 s (49 irreducible k-points) and 4 s (90 irreducible k-points) on 4 vCPUs (AMD EPYC).", "Together these used 33 vCPU-minutes."]}}